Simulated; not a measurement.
{"formula": "Lu2OsB6", "space_group": "Pbam", "property": "plasma frequency and Fermi velocity", "method": {"name": "r²SCAN", "program": "The DFT code and BoltzTraP2 26.3.1", "known_error": "In our tests on 28 metals, its plasma frequencies missed the measured ones by 13% in the median and were mostly too high, most of all in the magnets Fe and FeSn, at 1.7 and 2.6 times the measured."}, "notes": ["BoltzTraP2 interpolated the bands from 1782 irreducible k-points. The sums over the Fermi surface are at 300 K, without spin–orbit coupling. The plasma frequency is Drude's, unscreened. All electrons are taken to have one mean free path λ, which isn't calculated. Correlations that make electrons heavier are left out."], "values": {"plasma_frequency_eV": 1.81, "rms_fermi_velocity_1e5_m_per_s": 4.2, "resistivity_times_mean_free_path_1e-16_ohm_m2": 67.5, "lowest_plasma_frequency_eV": 1.26, "highest_plasma_frequency_eV": 2.07, "resistivity_times_mean_free_path_along_best_axis_1e-16_ohm_m2": 53.7, "resistivity_times_mean_free_path_along_worst_axis_1e-16_ohm_m2": 111}, "structure": {"cell": {"a": 9.006, "b": 11.368, "c": 3.578}, "sites": [["Lu", "4g", 0.0561, 0.1262, 0], ["Lu", "4g", 0.1802, 0.414, 0], ["Os", "4g", 0.1372, 0.6788, 0], ["B", "4h", 0.019, 0.2868, 0.5], ["B", "4h", 0.0531, 0.5662, 0.5], ["B", "4h", 0.1069, 0.9704, 0.5], ["B", "4h", 0.1307, 0.8155, 0.5], ["B", "4h", 0.2084, 0.2342, 0.5], ["B", "4h", 0.2489, 0.5793, 0.5]], "relaxed_in": "r²SCAN", "starting_structure": "a calculated one from the Materials Project"}, "ground_state": {"method": "r²SCAN", "program": "dft", "energy_above_hull_meV_per_atom": 0, "magnetic_order": "none"}, "notes_on_the_results": {"notes": ["The plasma frequency is 2.07 eV along b, 1.98 along a and 1.26 along c, with a root mean square of 1.81. On their own k-mesh, these sums have 0.072 states per eV and atom at the Fermi level.", "The resistivity times λ is 53.7 × 10⁻¹⁶ Ω m² along b, 59.6 along a and 111 along c, with a harmonic mean of 67.5."]}, "run_times": {"this_property": ["r²SCAN single point with band energies, 13 runs (36 atoms, 144 k-points): from 24 s (bands at 50 k-points) to 75 s (bands at 446 k-points) on 16 vCPUs, summing to 13 min.", "BoltzTraP2, band interpolation and Boltzmann transport, 5 runs (36 atoms, 5 bands): from 2 s (268 irreducible k-points) to 23 s (1,782 irreducible k-points) on 4 vCPUs (AMD EPYC), summing to 35 s.", "Together these used 3.5 vCPU-hours."]}}